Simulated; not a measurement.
{"formula": "InF3", "space_group": "R-3c", "property": "relaxed structure and ground state", "method": {"name": "r²SCAN0", "program": "dft", "in_general": "The crystal is relaxed with density functional theory in a plane-wave PAW code, using r²SCAN0, a hybrid of r²SCAN with a quarter of exact exchange, with spin. DFT starts from a learned potential's guess (PET-MAD or PET-OMat) where that lies near the starting structure, and from the starting structure too where the guess goes far. A few collinear magnetic orders are tried wherever a moment survives, and the relaxation keeps the starting symmetry unless such an order lowers it. All this is at 0 K, for perfectly ordered crystals, without zero-point energy, spin–orbit coupling, a Hubbard U or long-range dispersion forces. Here r²SCAN relaxes each crystal first and searches its magnetic orders. r²SCAN0 then relaxes it again on a coarser k-mesh, and its energy is corrected to the usual mesh by the change that r²SCAN shows between the two. In HSE06, where we tested it, that leaves an error of about 2 meV per atom in an insulator, and up to 20 in a metal. Where both functionals give a crystal no moments and a gap of over 0.15 eV, and r²SCAN shows that the coarser mesh displaces its structure, that is corrected in the same way."}, "values": {"volume_Å3_per_atom": 15.3, "density_g_per_cm3": 4.66, "formation_energy_eV_per_atom": -2.898, "band_gap_eV": 7.82, "least_direct_gap_eV": 7.82, "magnetic_order": "none"}, "structure": {"cell": {"a": 5.431, "c": 14.372}, "sites": [["In", "6b", 0, 0, 0], ["F", "18e", 0.3904, 0, 0.25]], "relaxed_in": "r²SCAN0", "starting_structure": "a measured one from the Crystallography Open Database", "before_relaxation": {"space_group": "R-3c", "cell": {"a": 5.41, "c": 14.377}, "sites": [["In", "6b", 0, 0, 0], ["F", "18e", 0.3916, 0, 0.25]]}}, "measured": ["Measured at an unlisted temperature: a = 5.410 Å and c = 14.377 Å (Hoppe and Kissel, Journal of Fluorine Chemistry 24, 327, 1984; COD 1535574). The relaxed volume is 0.7% larger. In the measured cell, the relaxed fractional coordinates put every atom within 0.01 Å of its measured place."], "notes_on_the_results": {"notes": ["Relaxed InF₃: space group R-3c, 8 atoms in the primitive cell, 15.30 Å³ per atom, 4.66 g/cm³", "Neighbours: In has 6 F at 2.06 Å [InF₆ octahedron]. F has 2 In at 2.06 Å (146° apart). The shortest In–In distance is 3.95 Å.", "DFT ends in this structure both from the starting structure and from a learned potential's guess.", "Formation energy: −2.898 eV per atom, from tetragonal In (space group I4/mmm) and F₂ molecules.", "Magnetism: no moments.", "r²SCAN had relaxed the crystal to 14.78 Å³ per atom.", "Band gap (r²SCAN0): 7.82 eV, direct, at Γ. The valence bands are as high at the zone-boundary point k = (0, 0.5, 1), to within 0.01 eV. On this structure r²SCAN's gap is 5.25 eV, and its least direct gap is 5.27 eV. Here k is in the reciprocal axes of the conventional cell."]}, "run_times": {"this_calculation": ["r²SCAN single point, 5 runs (8 atoms): from 1 s (3×3×3 k-mesh) to 13 s (108 k-points, spin-polarised) on 4 vCPUs, summing to 33 s.", "r²SCAN relaxation, 2 runs (8 atoms, 7 steps): 17 s (4×4×4 k-mesh) and 18 s (108 k-points) on 4 vCPUs (Intel Xeon).", "r²SCAN0 relaxation (8 atoms, 3×3×3 k-mesh, 7 steps): 1.9 min on 16 vCPUs (Intel Xeon).", "r²SCAN single point with band energies, 2 runs (8 atoms, 108 k-points): 2 s (bands at 9 k-points) and 4 s (bands at 61 k-points) on 4 vCPUs (AMD EPYC).", "r²SCAN0 single point with band energies (8 atoms, 50 k-points, bands at 1 k-point): 13 s on 16 vCPUs (Intel Xeon).", "Together these used 38 vCPU-minutes."]}}